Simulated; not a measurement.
{"layers_of": "tmeda", "formula": "C6H16N2", "series": "Only the coverage changes.", "abbreviations": {"tmeda": "tetramethylethylenediamine, C6H16N2"}, "face": "Ni₂Al₃(10-11)", "about": "Part of a network of reactions for the thermal atomic layer deposition of Ni2Al3 on itself. The slab was cut from the crystal at rev-vdW-DF2's lattice (a = 4.023, c = 4.895 Å), and is 8.5 Å thick, with its lowest 56% of atoms held and Al outermost. In rev-vdW-DF2 it had the lowest surface energy of 27 endings of 9 low-index faces that aren't polar, each in its smallest cell, at chemical potentials midway between those of the film's equilibria with its two neighbouring solids. In rev-vdW-DF2's tests of this slab with Cl, CO and an adatom, a finer k-mesh than the energies' moved an energy of adsorption by up to 0.01 eV (0.9%), a wider cell (where the site was the same) by 0.01 eV (0.9%), and more held layers by 0.04 eV (2.9%), where the percentages are of those energies' mean size.", "method": "Plane-wave PAW DFT in our DFT code. rev-vdW-DF2 made the structures and vibrations, from starts that learned potentials proposed, and r²SCAN+rVV10, optB88-vdW and RPBE are single points on those structures. optB88-vdW is close kin to rev-vdW-DF2, so their agreement shows little. RPBE has no dispersion, so it binds large fragments too weakly, to the slab and to each other. A star marks what is adsorbed. Energies are electronic, with no zero-point energy unless they say so. PET-MAD ran with D3 dispersion. The slab is Al60Ni30, with its lowest 50 atoms held, in a cell of 1.21 nm² by 30 Å, with a dipole correction. Its k-mesh is 2×2 shifted for structures and 3×3 for energies, which are extrapolated from a Gaussian smearing of 0.2 eV. Each energy had a search for lower electronic states. rev-vdW-DF2's also tested for a magnet, and the other methods have spin only where it found one. Each layer is the lowest that was found with every copy whole and touching the slab, and with no atom of the slab over about 1.8 Å from its site. It has to repeat with the cell, so an order that doesn't fit is missed. Copies may not come within bonding distance, of about 1.25 single bonds, except by metal, Si or B atoms, or as bare P. Nothing here tests a layer against breaking up, or against a compound of the film. The cell holds only a few copies, and some counts can't pack evenly in it. So where the binding jumps, and by how much, depends on the cell as well as on the ligand. ", "known_errors": ["Against 9 binding energies of H, O and small molecules on Ru, Rh and Ir, derived from measurements, the mean absolute error was 0.33 eV (29% of the mean size) in rev-vdW-DF2, 0.49 (43%) in r²SCAN+rVV10, 0.33 (29%) in optB88-vdW and 0.29 (25%) in RPBE. In rev-vdW-DF2, all of them were too strong. RPBE's error is mostly that of NH₃ and two alkanes, which it binds too weakly or not at all. In rev-vdW-DF2, 7 differences between them of over 0.2 eV (0.61 on average) were 25% off, and 100% had the right sign. So rev-vdW-DF2 missed our pass mark (0.2 eV and 25%, with differences under 50% off and 85% right in sign). Trends between faces are barely tested. No measured case had a halogen, a precursor or a large ligand, or was on Mo or a compound.", "Against the 7 densest layers seen in vacuum on Ru and Rh, the mean absolute error was 0.10 of a layer (17% of the mean size) in rev-vdW-DF2, 0.14 (23%) in r²SCAN+rVV10, 0.10 (17%) in optB88-vdW and 0.08 (14%) in RPBE. Ours end where one more molecule binds by under 30 kT, partly at assumed temperatures, and Cl's and Br's were 56% and 31% too dense in rev-vdW-DF2, though slow sticking may limit the measured ones. Against 2 measured falls of binding with coverage on Ru, the mean absolute error was 0.18 eV (41% of the mean size) in rev-vdW-DF2, 0.15 (34%) in r²SCAN+rVV10, 0.18 (40%) in optB88-vdW and 0.07 (16%) in RPBE. So rev-vdW-DF2 met our pass mark (20% in the layers, and 0.2 eV and 50% in the falls). No measured case was of a large ligand, or on Mo or a compound.", "For 42 random fragments and faces, a search twice as long from another seed differed by 0.010 eV a copy on average over 216 counts (4% of their mean change with coverage), and 0.24 at worst, where no atom of the slab had moved by over 0.8 Å. Where one had, it was 0.037 eV a copy on average over 69 counts (11% of their mean change with coverage), and 0.23 at worst.", "In 54 random cases with no spin in the narrower cells, VASP's r²SCAN+rVV10 gave the changes in a copy's mean energy with coverage within 0.011 eV of this program's on average (2.4% of their mean size), and 0.05 eV at worst."], "search": "At each count the learned potential PET-MAD began 80 to 112 relaxations, of ordered and random arrangements and of changes to the lowest. Another learned potential also ranked the lowest, with short anneals. DFT relaxed up to 5 of each count, and a lower one may exist.", "reaction": "tmeda(g) → tmeda*", "how_to_read": "A further copy's energy is the mean for those added since the row before. Structures have z from the clean slab's highest atom, and leave out H. Distances between copies leave out H.", "clean_face_in_rev-vdW-DF2": {"sides_Å": [[11.72, 0.0], [-5.55, 10.32]], "repeats_of_its_smallest_cell": 5, "work_function_eV": 3.87, "highest_atoms_Å": "Ni -1.27 9.65 -1.27; Ni 0.83 1.39 -1.27; Ni 2.19 7.58 -1.27; Ni 5.64 5.52 -1.28; Ni 9.09 3.45 -1.27; Ni 6.43 2.92 -1.21; Ni 2.98 4.98 -1.21; Ni 9.88 0.86 -1.21; Ni -3.93 9.11 -1.21; Ni -0.48 7.05 -1.21; Al 5.34 1.11 0.00; Al 1.90 3.17 0.00; Al 3.25 9.36 0.00; Al 6.70 7.30 0.00; Al -1.56 5.23 0.00; Al 7.98 1.59 -0.06; Al 4.53 3.67 -0.06; Al 5.88 9.85 -0.06; Al -2.38 7.78 -0.06; Al 1.07 5.72 -0.06; Al 0.63 8.89 -0.01; Al 2.72 0.63 0.00; Al 4.08 6.82 0.00; Al 7.53 4.76 -0.01; Al -0.73 2.70 -0.01"}, "layers": [{"copies": 1, "per_nm²": 0.8, "each_further_copy_eV": {"rev-vdW-DF2": -1.65, "r²SCAN+rVV10": -1.76, "optB88-vdW": -1.72, "RPBE": -0.19, "range": "1.57 eV, 118% of their mean size (0.11 eV without RPBE)", "signs": "agree"}, "in_rev-vdW-DF2": {"copies_by_their_bonds": {"N to 1 Al (×2)": 1}, "bonds_to_the_slab_Å": {"N–Al": "2.26 to 2.27"}, "mean_bader_charge_e": -0.33, "work_function_eV": 2.46, "largest_move_of_a_slab_atom_Å": 0.37, "structure_Å": "C 3.87 3.02 3.15; N 4.81 3.91 2.43; C 4.47 5.31 2.80; C 6.22 3.68 2.88; C 6.65 2.22 2.96; N 8.04 1.95 2.47; C 8.42 0.61 3.00; C 9.01 2.93 3.04"}}, {"copies": 2, "per_nm²": 1.7, "each_further_copy_eV": {"rev-vdW-DF2": -1.02, "r²SCAN+rVV10": -1.07, "optB88-vdW": -1.22, "RPBE": 0.34, "range": "1.56 eV, 171% of their mean size (0.20 eV without RPBE)", "signs": "differ, but only by RPBE's"}, "mean_of_all_copies_eV": {"rev-vdW-DF2": -1.34, "r²SCAN+rVV10": -1.41, "optB88-vdW": -1.47, "RPBE": 0.08}, "in_rev-vdW-DF2": {"copies_by_their_bonds": {"N to 1 Al (×2)": 1, "N to 1 Al": 1}, "bonds_to_the_slab_Å": {"N–Al": "2.31"}, "to_the_nearest_other_copy_Å": "3.85", "mean_bader_charge_e": -0.29, "work_function_eV": 2.22, "largest_move_of_a_slab_atom_Å": 0.34, "structure_Å": "C 3.89 3.01 3.17; N 4.83 3.90 2.45; C 4.49 5.29 2.81; C 6.24 3.67 2.90; C 6.67 2.21 2.97; N 8.06 1.94 2.50; C 9.03 2.91 3.05; C 8.43 0.60 3.01; C 1.69 7.43 4.37; N 0.56 6.60 4.75; C 0.71 5.23 4.30; C -0.74 7.20 4.43; C -1.01 7.30 2.92; N -2.23 8.03 2.48; C -3.44 7.43 3.07; C -2.16 9.45 2.89"}}, {"copies": 3, "per_nm²": 2.5, "each_further_copy_eV": {"rev-vdW-DF2": -0.7, "r²SCAN+rVV10": -0.77, "optB88-vdW": -0.93, "RPBE": 0.45, "range": "1.38 eV, 194% of their mean size (0.23 eV without RPBE)", "signs": "differ, but only by RPBE's"}, "mean_of_all_copies_eV": {"rev-vdW-DF2": -1.13, "r²SCAN+rVV10": -1.2, "optB88-vdW": -1.29, "RPBE": 0.2}, "in_rev-vdW-DF2": {"copies_by_their_bonds": {"N to 1 Al": 3}, "bonds_to_the_slab_Å": {"N–Al": "2.28 to 2.33"}, "to_the_nearest_other_copy_Å": "3.45 to 3.67", "mean_bader_charge_e": -0.21, "work_function_eV": 1.83, "largest_move_of_a_slab_atom_Å": 0.33, "structure_Å": "C -1.05 8.74 2.80; N 0.37 8.60 2.41; C 1.14 9.68 3.06; C 0.90 7.26 2.81; C 0.58 6.76 4.22; N 1.10 7.54 5.34; C 2.55 7.45 5.43; C 0.48 7.13 6.58; C 11.32 3.66 3.03; N 10.80 2.43 2.41; C 11.63 1.29 2.87; C 9.36 2.23 2.78; C 8.93 2.61 4.20; N 9.65 1.95 5.28; C 9.32 0.54 5.39; C 9.42 2.64 6.54; C 7.39 6.06 6.16; N 7.26 5.89 4.73; C 7.44 7.17 4.04; C 5.97 5.27 4.41; C 5.83 4.99 2.92; N 4.78 4.01 2.52; C 3.46 4.43 3.03; C 5.09 2.66 3.04"}}], "denser_layers": "With 4 copies DFT's relaxations left no such layer: a copy rose out of contact with the slab (7 starts). So the last row is where the search ended, and a real layer may saturate before or after it.", "whether_the_methods_agree_on_further_copies": {"margin_eV": 0.05, "on_each_member's_sign": {"agree": 1, "disagree": 2}, "on_each_pair's_order": {"agree": 3, "disagree": 0}}, "run_times": ["a search for a fragment's layers with the learned potential PET-MAD (210 atoms): 3,571 s on 16 vCPUs (AMD EPYC).", "anneals by molecular dynamics, and relaxations with a learned potential, and not DFT, 4 runs (114 to 186 atoms): 91 to 143 s each on one shared H100.", "relaxations with a learned potential, and not DFT, 4 runs (114 to 186 atoms): 2 to 5 s each on one shared H100.", "rev-vdW-DF2 relaxation of a slab in our DFT code, 22 runs (90 to 186 atoms): 31 to 885 s each on 16 vCPUs (AMD EPYC, Intel Xeon).", "rev-vdW-DF2 single point on a slab in our DFT code, with a search for lower electronic states, 5 runs (90 to 162 atoms): 62 to 1,278 s each on 16 vCPUs (AMD EPYC, Intel Xeon).", "r²SCAN+rVV10 single point on a slab in our DFT code, with a search for lower electronic states, 4 runs (90 to 162 atoms): 209 to 584 s each on 16 vCPUs (AMD EPYC, Intel Xeon).", "optB88-vdW single point on a slab in our DFT code, with a search for lower electronic states, 4 runs (90 to 162 atoms): 67 to 270 s each on 16 vCPUs (AMD EPYC, Intel Xeon).", "RPBE single point on a slab in our DFT code, with a search for lower electronic states, 4 runs (90 to 162 atoms): 46 to 280 s each on 16 vCPUs (AMD EPYC, Intel Xeon)."]}